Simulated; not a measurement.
{"formula": "Sr2Pd3AuGa4", "space_group": "P-4m2", "property": "relaxed structure and formation energy", "method": {"name": "r²SCAN", "program": "dft", "known_error": "On alloys and other crystals with few anions or none in our tests, it missed measured formation enthalpies by 0.05 eV per atom and volumes by 1.5% on average. Its competing phases and elements may have used any of our builds. Put on one zero, their energies agreed within 0.13 meV per atom in nine of ten, but about one magnetic run in fifty ended in another state."}, "notes": ["A learned potential took the relaxation's first steps, and DFT finished it. No distortion of lower symmetry was looked for, except any that an order of spins or orbitals brings, so the crystal may be unstable against one.", "The values with spin–orbit coupling rest on a further run, with no atom moved. All the others leave it out.", "The hull is built from a list of measured and predicted phases of these elements, in the same method. Most of those were relaxed by a learned potential and then loosely by DFT, which in a few left the potential's cell as it was.", "In our tests the cohesive energies of 22 transition metals missed by 0.4 eV per atom on average, and a compound carries its elements' errors in proportion.", "The states at the Fermi level are averaged over about 0.1 eV.", "A label such as Pd1 counts that element's sites, in the structure's order.", "The formation energy is relative to fcc Sr (ferromagnetic in r²SCAN, unlike the real metal; the moments lower that metal by about 8 meV per Sr atom), fcc Pd (ferromagnetic in r²SCAN, unlike the real metal; the moments lower that metal by about 10 meV per Pd atom), fcc Au and α-Ga.", "Our list of phases has no other structure of this formula, so none was compared."], "structure": {"cell": {"a": 4.49, "c": 10.077}, "sites": [["Sr", "2g", 0, 0.5, 0.2484], ["Pd", "1a", 0, 0, 0], ["Pd", "2g", 0, 0.5, 0.6234], ["Au", "1b", 0.5, 0.5, 0], ["Ga", "1c", 0.5, 0.5, 0.5], ["Ga", "1d", 0, 0, 0.5], ["Ga", "2g", 0, 0.5, 0.8741]], "relaxed_in": "r²SCAN", "before_relaxation": {"source": "a calculated one from the Alexandria database", "space_group": "P-4m2", "cell": {"a": 4.534, "c": 10.172}, "sites": [["Sr", "2g", 0, 0.5, 0.2483], ["Pd", "1a", 0, 0, 0], ["Pd", "2g", 0, 0.5, 0.6231], ["Au", "1b", 0.5, 0.5, 0], ["Ga", "1c", 0.5, 0.5, 0.5], ["Ga", "1d", 0, 0, 0.5], ["Ga", "2g", 0, 0.5, 0.8727]]}}, "values": {"formation_energy_eV_per_atom": -0.713, "energy_above_hull_meV_per_atom": 32, "cohesive_energy_eV_per_atom": 3.78, "band_gap_eV": 0.0, "states_at_fermi_level_per_eV_per_atom": 0.48, "unenhanced_sommerfeld_coefficient_mJ_per_K2_per_mol_of_atoms": 1.12, "density_g_per_cm3": 7.93, "volume_Å3_per_atom": 20.32, "magnetic_order": "none", "formation_energy_with_spin_orbit_eV_per_atom": -0.716, "band_gap_with_spin_orbit_eV": 0.0, "states_at_fermi_level_with_spin_orbit_per_eV_per_atom": 0.48, "dimensions_of_bonding": 3, "is_polar": false, "nearest_neighbours_Å": {"Pd–Ga": 2.53, "Au–Ga": 2.58, "Sr–Pd": 3.36}, "neighbours": {"Sr": "6 Pd (2 at 3.36 and 4 at 3.43 Å), 2 Au at 3.36 Å and 8 Ga (4 at 3.39 and 4 at 3.41 Å)", "Pd1": "4 Ga at 2.58 Å, 4 Au at 3.18 Å and 4 Sr at 3.36 Å [distorted cuboctahedron]", "Pd2": "5 Ga (1 at 2.53 and 4 at 2.57 Å) and 4 Sr at 3.43 Å", "Au": "4 Ga at 2.58 Å, 4 Pd at 3.18 Å and 4 Sr at 3.36 Å [distorted cuboctahedron]", "Ga1 and Ga2": "4 Pd at 2.57 Å, 4 Ga at 3.18 Å and 4 Sr at 3.39 Å", "Ga3": "3 Pd (1 at 2.53 and 2 at 2.58 Å), 2 Au at 2.58 Å and 4 Sr at 3.41 Å"}, "lowest_mixture_of_other_formulas": [{"formula": "SrPd3Ga2", "space_group": "P6/mmm", "share_of_atoms": 0.4, "formation_energy_eV_per_atom": -0.812, "structure_is_from": "OQMD"}, {"formula": "SrPdAuGa2", "space_group": "P4/nmm", "share_of_atoms": 0.333, "formation_energy_eV_per_atom": -0.713, "structure_is_from": "OQMD"}, {"formula": "SrPdGa3", "space_group": "Cmcm", "share_of_atoms": 0.167, "formation_energy_eV_per_atom": -0.659, "structure_is_from": "the Materials Project"}, {"formula": "SrAuGa", "space_group": "Imm2", "share_of_atoms": 0.1, "formation_energy_eV_per_atom": -0.726, "structure_is_from": "OQMD"}], "energy_above_that_mixture_meV_per_atom": 32}, "notes_on_the_results": {"notes": ["No lower state came from starting with parallel or opposed spins."]}, "run_times": {"relaxation_and_ground_state": ["The learned potential PET-MAD, first guess at the structure, which DFT may not use (10 atoms): 11 s on 4 vCPUs (Intel Xeon).", "r²SCAN single point, 9 runs (10 atoms): from 14 s (192 k-points, light settings) to 39 s (192 k-points, spin-polarised, light settings) on 4 vCPUs (AMD EPYC), summing to 3.8 min.", "r²SCAN single point, 3 runs (20 atoms, spin-polarised, light settings): from 20 s (98 k-points) to 33 s (96 k-points) on 16 vCPUs (AMD EPYC), summing to 75 s.", "r²SCAN relaxation (10 atoms, 196 k-points, 5 steps): 8 s on 16 vCPUs (AMD EPYC).", "r²SCAN single point with band energies (10 atoms, 216 k-points, bands at 115 k-points): 18 s on 16 vCPUs (AMD EPYC).", "r²SCAN single point with density of states (10 atoms, 147 k-points, 1,176-point k-mesh for the density of states): 16 s on 16 vCPUs (AMD EPYC).", "r²SCAN+SOC single point with density of states (10 atoms, 147 k-points, 1,176-point k-mesh for the density of states): 50 s on 16 vCPUs (AMD EPYC).", "Together these used 60 vCPU-minutes."]}}